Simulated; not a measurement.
{"formula": "NaBa2AcTe4", "space_group": "P2/m", "property": "spin–orbit splittings at the band edges", "method": {"name": "r²SCAN with spin–orbit coupling", "program": "dft", "known_error": "In our tests on 11 semiconductors with no atom heavier than tellurium, r²SCAN's split-off energies were typically 5% under the measured ones (in Carrier and Wei, arXiv:cond-mat/0403409), while its gaps are usually too narrow, and its spin splittings have had only one test against measurement (Sakano et al., arXiv:1205.3005)."}, "notes": ["The bands, and so the gap, were made self-consistent with spin–orbit coupling, with no atom moved.", "The crystal has an inversion, which with time reversal keeps every level twofold, so no band's spins are split.", "The remaining notes are on the crystal's structure and ground state.", "The gap in r²SCAN+rVV10 is typically 20 to 30% too narrow, by our tests.", "With spin–orbit coupling a gap in r²SCAN+rVV10 is usually too narrow, so it needn't be nearer the real one than the gap without."], "structure": {"cell": {"a": 8.303, "b": 4.856, "c": 8.353, "beta": 109.06}, "sites": [["Na", "1a", 0, 0, 0], ["Ba", "1f", 0, 0.5, 0.5], ["Ba", "1g", 0.5, 0, 0.5], ["Ac", "1e", 0.5, 0.5, 0], ["Te", "2m", 0.2544, 0, 0.7658], ["Te", "2n", 0.2491, 0.5, 0.2369]], "relaxed_in": "r²SCAN+rVV10", "starting_structure": "a calculated one from the Alexandria database"}, "values": {"r²SCAN_gap_without_the_coupling_eV": 1.46, "r²SCAN_gap_with_the_coupling_eV": 1.23, "valence_top_at": "Γ", "conduction_bottom_at": "Γ", "valence_spin_splitting_meV": 0, "valence_spin_splitting_coefficient_α_eV_Å": 0, "conduction_spin_splitting_meV": 0, "conduction_spin_splitting_coefficient_α_eV_Å": 0}, "ground_state": {"method": "r²SCAN+rVV10", "program": "dft", "energy_above_hull_meV_per_atom": 29, "magnetic_order": "none"}, "notes_on_the_results": {"notes": ["Without the coupling, the valence edge at Γ has three levels within 109 meV. With it, the second pair of levels there lies 67 meV lower than the first, and the third 760 meV lower. The closest fit to one threefold level has a split-off energy of 721 meV. That doesn't count as a value, since without the coupling another level lies 606 meV lower, and the coupling here may be strong enough to mingle the two.", "Without the coupling, the conduction edge isn't a threefold level that lies clear of the other bands, so it gets no split-off energy."]}, "run_times": {"this_property": ["r²SCAN single point, 2 runs (8 atoms): 17 s (32 k-points) and 28 s (120 k-points) on 4 vCPUs (Intel Xeon).", "r²SCAN single point with band energies (8 atoms, 32 k-points, bands at 88 k-points): 17 s on 16 vCPUs (Intel Xeon).", "r²SCAN single point with band energies (8 atoms, 32 k-points, bands at 28 k-points): 21 s on 4 vCPUs (Intel Xeon).", "r²SCAN+SOC single point with band energies (8 atoms, 32 k-points, with a search for the band edges over many further k-points): 4.0 min on 16 vCPUs (Intel Xeon).", "Together these used 72 vCPU-minutes."]}}